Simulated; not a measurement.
{"step": "MoO2F2* → MoO2F* + F*", "covered_by": "NH*, 12 in the cell, or 10.7 a nm²", "face": "Mo(110)", "about": "Part of a network of reactions for the thermal atomic layer deposition of Mo on itself. The slab was cut from the crystal at rev-vdW-DF2's lattice (a = 3.149 Å), and is 6.7 Å thick, with its lowest 50% of atoms held. In rev-vdW-DF2's tests of this slab with Cl, CO and an adatom, a finer k-mesh than the energies' moved an energy of adsorption by up to 0.03 eV (1.5%), a wider cell (where the site was the same) by 0.02 eV (0.8%), and more held layers by 0.02 eV (0.9%), where the percentages are of those energies' mean size. ", "method": "Plane-wave PAW DFT in our DFT code. rev-vdW-DF2 made the structures and vibrations, from starts that learned potentials proposed, and r²SCAN+rVV10, optB88-vdW and RPBE are single points on those structures. optB88-vdW is close kin to rev-vdW-DF2, so their agreement shows little. RPBE has no dispersion, so it binds large fragments too weakly, to the slab and to each other. A star marks what is adsorbed. Energies are electronic, with no zero-point energy unless they say so. PET-MAD ran with D3 dispersion. The slab is Mo64, with its lowest 32 atoms held, in a cell of 1.12 nm² by 22.5 Å, with a dipole correction. Its k-mesh is 2×2 shifted for structures and 3×3 for energies, which are extrapolated from a Gaussian smearing of 0.2 eV. Each energy had a search for lower electronic states. rev-vdW-DF2's also tested for a magnet, and the other methods have spin only where it found one. In a bond or a structure the slab's atoms are marked (s) and the layer's (l), and z is from the slab's highest atom under the layer alone. Atoms count as bonded within 1.22 times the sum of their covalent radii plus 0.1 Å, and hollows of different stacking aren't told apart. Wavenumbers are with the slab held still, so by the reduced mass the stretch of a bond to one of its atoms is too low, by up to about half where that atom is much the lighter. The layer is held still too, so the stretch of a heavy atom's bond to one of its light atoms can be several times too low. The layer's copies are spectators, and whatever the equation names is added to them. Every structure has that same count, which stay whole on the slab but are arranged anew, and its energy is taken against the layer alone, as its own search arranged it, which needn't be the lowest way. What is added can squeeze the spectators into the rest of a small cell, which can cost more than on a wide face at this coverage. Only a metal atom that is added, bare or in a complex, may bond to spectators, and not if one of its ligands is their like. Any other bond to one counts as another species, and so as another step. Whether such a layer would form, or last at a process's temperature, isn't tested here. Each reactant and product is at its lowest found, in a cell of its own with the whole layer. But MoO2F2* was sought by landing the free molecule, so a lower form may lie behind a barrier. A path may pass through such a form, and the values still count from the given one.", "the_layer_alone_in_rev-vdW-DF2": {"copies_by_their_bonds": {"N to 3 Mo": 8, "N to 4 Mo": 4}}, "search": "The learned potential PET-MAD began 18 scans and 40 guesses with the bonds half made, tried tops in 112 further arrangements of the spectators, and refined the lowest. DFT tried 2 of its lowest paths, and a lower one may exist. Moves between sites, of the spectators too, are taken to be faster than the step.", "known_errors": ["Against 15 barriers of small molecules on Ru, Rh, Ir and NiAl, derived from measurements (three are those of functionals that match molecular beams, one of them RPBE), the mean absolute error was 0.41 eV (46% of the mean size) in rev-vdW-DF2, 0.50 (55%) in r²SCAN+rVV10, 0.35 (39%) in optB88-vdW and 0.16 (18%) in RPBE. On average rev-vdW-DF2 put the 7 from the gas 0.56 eV (77%) too low, the 5 splittings on the surface 0.29 eV (31%) too low and the 3 recombinations 0.28 eV (22%) too high. In rev-vdW-DF2, 29 differences between them of over 0.2 eV (0.87 on average) were 58% off, and 86% had the right sign. So rev-vdW-DF2 missed our pass mark (0.2 eV and 25%, with differences under 50% off and 85% right in sign). RPBE met it. Trends between faces are barely tested. No measured case had a halogen, a precursor or a large ligand, or was on Mo or a silicide.", "In all 26 whole reactions that were checked against tabulated enthalpies (of metal halides, carbonyls and RuO₄), all four methods put the way from the gaseous precursor to the film too far uphill, by a mean 1.6 to 1.9 eV a molecule (47% to 57% of the mean size). Their spread doesn't show this error, and how it's shared among the steps is unknown.", "That check is of clean faces. Among spectators only two values were checked, water's binding among O on Ru and CO's barrier to burning among O on Rh (with 0.44 of a layer, against the measured 0.5), and the mean absolute error was 0.18 eV (20% of the mean size) in rev-vdW-DF2, 0.33 (37%) in r²SCAN+rVV10, 0.18 (21%) in optB88-vdW and 0.27 (30%) in RPBE. These are too few for a pass.", "A lower arrangement may exist. A fragment that is no step's reactant has seldom had such a start.", "Of 161 random states and tops on covered faces, a search twice as long from another seed found one lower by over 0.1 eV for 29 (18%), by 1.12 eV at most, and only a higher one for 25. It found one for 1 of the 2 that had none.", "In 14 random cases with no spin in the narrower cells, VASP's r²SCAN+rVV10 gave the saddles' heights over their two ends within 0.008 eV of this program's on average (1.0% of their mean size), and 0.04 eV at worst."], "outcome": "The top is a saddle that was converged on DFT's forces, with a negative curvature along its mode. DFT relaxations from its two sides gave the structures before and after it. Those could stop at 0.05 eV/Å, so either may be a shelf and no true minimum.", "top_above_the_reactants_eV": {"covered": {"rev-vdW-DF2": 0.97, "r²SCAN+rVV10": 0.96, "optB88-vdW": 0.89, "RPBE": 0.86, "range": "0.11 eV, 12% of their mean size (0.08 eV without RPBE)"}, "clean": {"rev-vdW-DF2": 0.45, "r²SCAN+rVV10": 0.43, "optB88-vdW": 0.42, "RPBE": 0.48}}, "top_above_the_free_molecule_eV": {"covered": {"rev-vdW-DF2": -1.77, "r²SCAN+rVV10": -2.22, "optB88-vdW": -1.85, "RPBE": 0.05, "range": "2.27 eV, 154% of their mean size (0.45 eV without RPBE)", "signs": "differ, but only by RPBE's"}, "clean": {"rev-vdW-DF2": -3.6, "r²SCAN+rVV10": -4.11, "optB88-vdW": -3.66, "RPBE": -2.03}}, "rise_of_the_top_from_the_clean_face_eV": {"rev-vdW-DF2": 1.84, "r²SCAN+rVV10": 1.89, "optB88-vdW": 1.82, "RPBE": 2.07, "range": "0.25 eV, 13% of their mean size (0.07 eV without RPBE)", "signs": "agree"}, "entrance": "PET-MAD pressed the molecule through the layer onto the slab and lifted it off in several ways, and DFT relaxed only the highest point of the lowest one or two, with the height of its centre held and springs that keep its bonds from stretching far, which can raise it. A point whose layer then moved by over 0.8 Å is passed over, so the easiest way in may be lower. It lay 2.6 Å from the slab, and at -0.69 eV against the free molecule in rev-vdW-DF2. So no clear barrier over the gas was seen, but the potential may hide one further in. The layer moved by up to 0.4 Å in that relaxation, so a point further in may lie higher.", "rates": {"about": "By transition-state theory, at kT/h over the highest in free energy of the top and the two sides, with no tunnelling, diffusion or count of equivalent paths. Where two fragments meet, a constant is per site, and is to be multiplied by both coverages. The adsorbate's atoms vibrate harmonically on a rigid slab, with imaginary modes and those under 50 cm⁻¹ raised to that, which understates the entropy of what is loosely bound. They leave out the layer's own vibrations and the entropy of its arrangements. The products apart have no energy here, so no rise to them is counted.", "°C": [200, 300, 400], "forward": {"rev-vdW-DF2_zero_point_change_to_the_top_eV": -0.01, "rev-vdW-DF2_prefactor_over_the_top_at_300_°C_per_s": "7.2e+12", "log10_rate_constant_per_s": {"rev-vdW-DF2": [2.6, 4.4, 5.7], "r²SCAN+rVV10": [2.7, 4.5, 5.8], "optB88-vdW": [3.4, 5.1, 6.3], "RPBE": [3.8, 5.4, 6.5], "range": [1.2, 1.0, 0.8], "range_without_RPBE": [0.8, 0.7, 0.6]}}, "from_the_gas": {"about": "Of an ideal gas that is trapped at every collision, and then either leaves or takes this step, on 15 sites a nm². It assumes a free way to where the path begins, which may be a ready hole in the layer, so the real chance may be orders of magnitude lower.", "collisions_per_site_and_s_at_10_Pa": [6300.0, 5700.0, 5300.0], "log10_chance_per_collision_if_the_way_in_is_free": {"rev-vdW-DF2": [0.0, 0.0, 0.0], "r²SCAN+rVV10": [0.0, 0.0, 0.0], "optB88-vdW": [0.0, 0.0, 0.0], "RPBE": [-6.4, -6.1, -5.9], "range": [6.4, 6.1, 5.9], "range_without_RPBE": [0.0, 0.0, 0.0]}}}, "in_rev-vdW-DF2": {"apart": {"MoO2F2*": "Mo to 3 Mo; O to 2 Mo; O to 3 Mo"}, "along_the_path": {"before": {"eV_against_the_top_on_the_structures_mesh": -0.24, "parting_Mo1–F2_Å": 1.94, "bonded": "Mo to 3 Mo; O to 3 Mo"}, "top": {"eV_against_the_top_on_the_structures_mesh": 0.0, "parting_Mo1–F2_Å": 2.44, "bonded": "Mo to 3 Mo; F to 2 Mo; O to 3 Mo"}, "after": {"eV_against_the_top_on_the_structures_mesh": -0.3, "parting_Mo1–F2_Å": 3.44, "bonded": "Mo to 3 Mo; F to 3 Mo; O to 3 Mo"}}, "at_the_top": {"bonds_to_the_slab_Å": {"Mo1–Mo(s)": [2.72, 2.8, 3.02], "F2–Mo(s)": [2.19, 2.39], "O5–Mo(s)": [2.09, 2.12, 2.14]}, "own_bonds_Å": {"Mo1–F2": 2.44, "Mo1–F3": 1.93, "Mo1–O4": 1.71, "Mo1–O5": 2.01}, "bader_charge_e": -1.71, "bader_charges_e": {"Mo1": 1.62, "F2": -0.73, "F3": -0.68, "O4": -0.83, "O5": -1.09}, "work_function_eV": {"the_layer_alone": 2.9, "with_it": 3.81}, "wavenumbers_cm-1": "106i 76 99 146 150 162 220 252 268 326 449 481 543 569 910", "to_the_nearest_spectators_Å": ["F2–N(l) 2.51", "O5–N(l) 2.66", "O5–N(l) 2.87"], "structure_Å": "Mo1 0.00 0.00 2.22; F2 0.48 2.34 1.73; F3 -1.49 0.82 3.13; O4 0.35 -1.41 3.11; O5 1.73 0.28 1.25; Mo(s) -1.39 -0.97 0.09; Mo(s) 1.42 -1.27 -0.11; Mo(s) 0.57 1.30 -0.19; Mo(s) -0.33 3.77 -0.01; Mo(s) 3.29 1.06 0.00; N(l) -1.83 3.21 1.24; N(l) 2.66 -2.21 1.20; N(l) 4.60 0.08 1.23"}}, "doubts": ["Some of these results are doubtful; see the notes after them."], "notes_on_the_results": {"doubts": ["On PET-MAD 37 of 112 starts of MoO2F2* on the clean face broke up, so it may split as it lands. Its state is only the lowest that stayed whole."]}, "run_times": ["a search for a fragment's layers with the learned potential PET-MAD (100 atoms): 1,037 s on 16 vCPUs (AMD EPYC).", "anneals by molecular dynamics, and relaxations with a learned potential, and not DFT (88 atoms): 86 s on one shared H100.", "relaxations with a learned potential, and not DFT (88 atoms): 1 s on one shared H100.", "rev-vdW-DF2 relaxation of a slab in our DFT code, 5 runs (88 atoms): 40 to 108 s each on 16 vCPUs (AMD EPYC, Intel Xeon).", "rev-vdW-DF2 single point on a slab in our DFT code, with a search for lower electronic states, 3 runs (88 to 93 atoms): 32 to 912 s each on 16 vCPUs (AMD EPYC).", "a search for a fragment's poses with the learned potential PET-MAD (69 atoms): 888 s on 16 vCPUs (AMD EPYC).", "a search for a step's saddles with the learned potential PET-MAD, 2 runs (69 to 93 atoms): 640 to 4,072 s each on 16 vCPUs (AMD EPYC, Intel Xeon).", "a search for a fragment's poses among spectators with the learned potential PET-MAD (93 atoms): 972 s on 16 vCPUs (Intel Xeon).", "rev-vdW-DF2 search for a saddle and its ends in our DFT code, with the learned potential PET-MAD choosing the steps (93 atoms): 2,157 s on 16 vCPUs (Intel Xeon).", "r²SCAN+rVV10 single point on a slab in our DFT code, with a search for lower electronic states, 2 runs (88 to 93 atoms): 137 to 1,006 s each on 16 vCPUs (AMD EPYC, Intel Xeon).", "optB88-vdW single point on a slab in our DFT code, with a search for lower electronic states, 2 runs (88 to 93 atoms): 36 to 128 s each on 16 vCPUs (AMD EPYC).", "RPBE single point on a slab in our DFT code, with a search for lower electronic states, 2 runs (88 to 93 atoms): 51 to 83 s each on 16 vCPUs (AMD EPYC, Intel Xeon).", "rev-vdW-DF2 force constants of an adsorbate by finite differences in our DFT code (93 atoms): 712 s on 16 vCPUs (Intel Xeon)."]}